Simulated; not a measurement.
{"formula": "Sr2RuZnN", "space_group": "P4/mmm", "property": "electric field gradients and quadrupole couplings", "method": {"name": "r²SCAN", "program": "dft", "known_error": "In our tests on 74 crystals, 83 quadrupole couplings of various elements lay typically 10% from the measured ones, and within 25% four times in five, though small ones can be far off."}, "notes": ["The gradients are for atoms at rest. Vzz is the tensor's principal value of largest size. A coupling is the size of eQVzz/h, for the isotope's tabulated quadrupole moment Q (Stone, IAEA, INDC(NDS)-0833, 2021)."], "caution": "Some of these results are doubtful; see the notes after them.", "values": {"sites": {"Sr": {"Vzz_1e21_V_per_m2": -10.3, "asymmetry": 0.36, "isotope": "87Sr", "quadrupole_coupling_size_MHz": 75.9, "highest_NQR_line_MHz": 12.5}, "Ru": {"Vzz_1e21_V_per_m2": -19.9, "asymmetry": 0.0, "isotope": "101Ru", "quadrupole_coupling_size_MHz": 221, "highest_NQR_line_MHz": 66.2}, "Zn": {"Vzz_1e21_V_per_m2": -2.78, "asymmetry": 0.0, "isotope": "67Zn", "quadrupole_coupling_size_MHz": 8.19, "highest_NQR_line_MHz": 2.46}, "N": {"Vzz_1e21_V_per_m2": -5.51, "asymmetry": 0.0, "Vzz_axis": "along c (towards a neighbouring Ru)", "isotope": "14N", "quadrupole_coupling_size_MHz": 2.72, "highest_NQR_line_MHz": 2.04}}}, "structure": {"cell": {"a": 5.382, "c": 3.797}, "sites": [["Sr", "2e", 0, 0.5, 0.5], ["Ru", "1a", 0, 0, 0], ["Zn", "1c", 0.5, 0.5, 0], ["N", "1b", 0, 0, 0.5]], "relaxed_in": "r²SCAN", "starting_structure": "a calculated one from the Alexandria database"}, "ground_state": {"method": "r²SCAN", "program": "dft", "energy_above_hull_meV_per_atom": 68, "magnetic_order": "none"}, "notes_on_the_results": {"notes": ["By Löwdin's projections, N's p orbital along the axis of Vzz holds 1.46 electrons, and the two across it 1.31 each on average. These counts move charge from anions to cations, so they compare only between sites with like neighbours, and to about 0.03 electron. In our tests an imbalance of under 0.2 electron followed the gradient poorly.", "At Sr, Ru and Zn, a coarser mesh of k-points may change the gradient by up to a quarter, or by 0.04 × 10²¹ V/m² where it is small."]}, "run_times": {"this_property": ["r²SCAN single point with electric field gradients, 2 runs (5 atoms): 18 s (1,764 k-points) and 34 s (3,564 k-points) on 4 vCPUs (AMD EPYC).", "r²SCAN single point (5 atoms, 784 k-points): 13 s on 4 vCPUs (AMD EPYC).", "Together these used 4.3 vCPU-minutes."]}}